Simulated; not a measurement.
{"formula": "C11H11ClN4O2", "space_group": "Cc", "property": "effective masses", "method": {"name": "r²SCAN+rVV10 without spin–orbit coupling or phonons, as the bare bands' conductivity masses, averaged over each edge's carriers at 300 K", "program": "The DFT code and BoltzTraP2 26.3.1"}, "notes": ["A carrier's mass is the harmonic mean over directions.", "The distance to the next band is the least at one k-point, among the states within 0.1 eV of the edge.", "Values are capped at 50 mₑ. A heavier mass is only rough, and the interpolation's noise can make it far too light.", "Coordinates of k are in the reciprocal axes of the conventional cell.", "The remaining notes are on the crystal's structure and ground state.", "In a crystal of molecules, the gap in r²SCAN+rVV10 was typically 35 to 45% narrower than by G₀W₀ in our tests."], "caution": "Some of these results are doubtful; see the notes after them.", "values": {"electron_mass_mₑ": 2.7, "electron_masses_by_direction_mₑ": {"along b": 1.2, "at 8° from the normal to the bc plane": 4.0, "at 8° from c": 19}, "electron_density_of_states_mass_mₑ": 6.5, "effective_density_of_conduction_states_at_300_K_per_cm3": 4.2e+20, "conduction_bottom_at": "near k = (0.06, 0.61, −0.06)", "distance_to_the_next_conduction_band_eV": 0.0, "hole_mass_mₑ": 3.0, "hole_masses_by_direction_mₑ": {"along b": 1.1, "at 6° from a": 39, "at 6° from the normal to the ab plane": "over 50"}, "hole_density_of_states_mass_mₑ": 7.5, "effective_density_of_valence_states_at_300_K_per_cm3": 5.1e+20, "valence_top_at": "zone-boundary point k = (0.5, 0.5, 0)", "distance_to_the_next_valence_band_eV": 0.0}, "structure": {"cell": {"a": 12.702, "b": 7.639, "c": 11.716, "beta": 102.71}, "sites": [["C", "4a", 0, 0.0071, 0], ["C", "4a", 0.004, 0.1144, 0.5908], ["C", "4a", 0.0471, 0.0352, 0.4064], ["C", "4a", 0.0552, 0.2738, 0.5884], ["C", "4a", 0.0965, 0.1971, 0.4067], ["C", "4a", 0.103, 0.3177, 0.4962], ["C", "4a", 0.2454, 0.1933, 0.0608], ["C", "4a", 0.2573, 0.3352, 0.8684], ["C", "4a", 0.3173, 0.2808, 0.7759], ["C", "4a", 0.3383, 0.0674, 0.9157], ["C", "4a", 0.4313, 0.1944, 0.4347], ["H", "4a", 0.0447, 0.0563, 0.8359], ["H", "4a", 0.0557, 0.3673, 0.6581], ["H", "4a", 0.1425, 0.4424, 0.4937], ["H", "4a", 0.1644, 0.2481, 0.048], ["H", "4a", 0.171, 0.3523, 0.8309], ["H", "4a", 0.2442, 0.0596, 0.0924], ["H", "4a", 0.2894, 0.4594, 0.908], ["H", "4a", 0.301, 0.2722, 0.1254], ["H", "4a", 0.4067, 0.0434, 0.7699], ["H", "4a", 0.4092, 0.3264, 0.5769], ["H", "4a", 0.4651, 0.417, 0.1617], ["O", "4a", 0.3276, 0.3653, 0.691], ["O", "4a", 0.4699, 0.1833, 0.3463], ["N", "4a", 0.2771, 0.1914, 0.95], ["N", "4a", 0.3582, 0.1183, 0.8083], ["N", "4a", 0.3698, 0.0724, 0.4765], ["N", "4a", 0.4464, 0.3367, 0.5083], ["Cl", "4a", 0.1487, 0.2517, 0.2857]], "relaxed_in": "r²SCAN+rVV10", "starting_structure": "a measured one from the Crystallography Open Database"}, "ground_state": {"method": "r²SCAN+rVV10", "program": "dft", "energy_above_hull_meV_per_atom": 218, "magnetic_order": "none"}, "notes_on_the_results": {"notes": ["Holes, whose edge lies at the zone-boundary point k = (0.5, 0.5, 0): 1.05 mₑ along b, 38.9 at 6° from a and 83 at 6° from the normal to the ab plane, with a harmonic mean of 3.02. Their density-of-states mass, with all bands and valleys, is 7.50 mₑ. At the edge's own wavevector, the next band lies 0.07 eV lower. Among the states within 0.1 eV of the edge, that vertical distance falls to zero."], "on_the_method": {"known_error": "We have no test on crystals of molecules or on bands as narrow as its holes', whose masses depend strongly on the functional, and whose real carriers often hop as small polarons."}}, "run_times": {"this_property": ["r²SCAN+rVV10 single point with band energies, 7 runs (58 atoms, 18 k-points): from 12 s (bands at 1 k-point) to 3.3 min (bands at 320 k-points) on 16 vCPUs, summing to 9.7 min.", "BoltzTraP2, band interpolation and Boltzmann transport (58 atoms, 4 bands, 519 irreducible k-points): 17 s on 4 vCPUs (AMD EPYC).", "Together these used 2.6 vCPU-hours."]}}